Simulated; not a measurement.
{"formula": "Rb6Si2O7", "space_group": "P2_1/c", "property": "lattice thermal conductivity", "of": {"temperature_K": 300}, "method": {"name": "the phonons' Boltzmann equation with three-phonon, four-phonon and isotope scattering, and wave-like tunnelling between branches, on forces from r²SCAN", "program": "The DFT code, and phono3py 4.13, with our own scripts for the force constants, the four-phonon rates and the isotopes' scattering", "known_error": "In our test of r²SCAN near 300 K on 7 crystals with such strongly damped phonons, it was typically a factor of 1.4 from the measured value, and mostly too low. Our first tests had four-phonon rates from the quartic constants alone. With this record's method, on r²SCAN's or r²SCAN+rVV10's forces from the DFT code, 68 crystals' conductivities near 300 K lay a median of 12% above their measured values, and missed them by a factor of 1.3 on average. Most of those have no molecular ion."}, "notes": ["The conductivity is a mean over directions, for the perfect lattice as it is at 0 K, whether or not that survives to this temperature.", "The force constants were fitted to the forces in 70 randomly displaced supercells, with Born charges found by perturbation theory with r²SCAN.", "The strongest bonds set the cubic forces' share, which says little of a loosely held atom.", "The carriers' medians are weighted by the heat that each mode carries, and that of the free path needn't be the product of the other two. These medians follow whichever modes still carry the heat, so more scattering can raise them.", "Branches are counted from the lowest at each wavevector.", "The phonons' mesh has 175 wavevectors, and a listed mode's share of the heat is that of all its equivalent wavevectors together. The modes nearest Γ also stand for the longer waves that the mesh misses, so their shares, and those of the lowest frequencies, depend on the mesh.", "Tunnelling between branches is in the conductivity, and is left out of the shares of the heat and of the medians.", "An element's sites are numbered in the order in which the structure lists them.", "Wavevectors q are in the reciprocal axes of the conventional cell.", "The remaining notes are on the crystal's structure and ground state.", "The gap in r²SCAN is typically 20 to 30% too narrow, by our tests."], "caution": "Some of these results are doubtful; see the notes after them.", "values": {"conductivity_W_per_m_K": 0.78, "conductivity_by_axis_W_per_m_K": {"a": 0.77, "b": 0.81, "c": 0.73}, "principal_conductivities_W_per_m_K": [0.73, 0.8, 0.81], "isotopically_pure_conductivity_W_per_m_K": 0.78, "conductivity_in_100_nm_grains_W_per_m_K": 0.69, "conductivity_by_axis_within_one_100_nm_grain_W_per_m_K": {"a": 0.69, "b": 0.71, "c": 0.65}, "frequency_below_which_heat_is_carried_in_100_nm_grains_cm-1": {"50%": 35, "90%": 188}, "percent_of_heat_by_the_lowest_three_branches_in_100_nm_grains": 65, "lattice_thermal_diffusivity_mm2_per_s": 0.45, "isochoric_heat_capacity_MJ_per_m3_K": 1.74, "heat_carriers": {"median_free_path_nm": 11, "median_speed_km_per_s": 2.0, "median_lifetime_ps": 4.6, "percent_of_heat_capacity_that_carries_half_the_heat": 0.51}, "frequency_below_which_heat_is_carried_cm-1": {"50%": 34, "90%": 157}, "percent_of_heat_by_frequency_cm-1": {"0 to 50": 72, "50 to 100": 14, "100 to 150": 3, "150 to 200": 2, "200 to 250": 1, "250 to 300": 1, "300 to 350": 1, "350 to 400": 0, "400 to 450": 0, "450 to 500": 4, "over 500": 2}, "percent_of_heat_by_branch": {"1": 28, "2": 23, "3": 20, "4": 3, "5": 1, "6": 1, "7 to 90": 25}, "modes_that_carry_the_most_heat": [{"branch": 3, "at": "q = (0, 1/5, 0)", "equivalent_wavevectors": 2, "frequency_cm-1": 31, "speed_km_per_s": 4.1, "lifetime_ps": 8.8, "percent_of_heat": 4.5}, {"branch": 1, "at": "q = (0, 1/5, 0)", "equivalent_wavevectors": 2, "frequency_cm-1": 16, "speed_km_per_s": 2.2, "lifetime_ps": 30, "percent_of_heat": 4.5}, {"branch": 1, "at": "q = (1/7, 0, −1/5)", "equivalent_wavevectors": 2, "frequency_cm-1": 16, "speed_km_per_s": 2.2, "lifetime_ps": 28, "percent_of_heat": 3.8}, {"branch": 3, "at": "q = (1/7, 0, 0)", "equivalent_wavevectors": 2, "frequency_cm-1": 34, "speed_km_per_s": 3.8, "lifetime_ps": 7.8, "percent_of_heat": 3.2}, {"branch": 2, "at": "q = (0, 0, 1/5)", "equivalent_wavevectors": 2, "frequency_cm-1": 18, "speed_km_per_s": 2.4, "lifetime_ps": 18, "percent_of_heat": 3.0}, {"branch": 3, "at": "q = (1/7, 0, −1/5)", "equivalent_wavevectors": 2, "frequency_cm-1": 29, "speed_km_per_s": 3.8, "lifetime_ps": 6.2, "percent_of_heat": 2.5}, {"branch": 1, "at": "q = (0, 0, 1/5)", "equivalent_wavevectors": 2, "frequency_cm-1": 16, "speed_km_per_s": 2.2, "lifetime_ps": 18, "percent_of_heat": 2.5}, {"branch": 3, "at": "q = (0, 0, 1/5)", "equivalent_wavevectors": 2, "frequency_cm-1": 28, "speed_km_per_s": 3.6, "lifetime_ps": 6.5, "percent_of_heat": 2.4}], "heat_capacity_weighted_anharmonic_linewidth_percent_of_frequency": 4.9, "cubic_forces_at_classical_thermal_displacements_percent_of_harmonic": 18, "four_phonon_percent_of_heat_carrying_phonons_scattering": 11, "tunnelling_percent_of_conductivity": 34}, "structure": {"cell": {"a": 6.755, "b": 9.21, "c": 11.32, "beta": 125.57}, "sites": [["Rb", "4e", 0.1089, 0.2226, 0.2239], ["Rb", "4e", 0.293, 0.5257, 0.0458], ["Rb", "4e", 0.4801, 0.1477, 0.0915], ["Si", "4e", 0.1666, 0.6316, 0.6234], ["O", "2a", 0, 0, 0], ["O", "4e", 0.0039, 0.2234, 0.4346], ["O", "4e", 0.2296, 0.5779, 0.7789], ["O", "4e", 0.4116, 0.6555, 0.6288]], "relaxed_in": "r²SCAN", "starting_structure": "a measured one from the Crystallography Open Database"}, "ground_state": {"method": "r²SCAN", "program": "dft", "energy_above_hull_meV_per_atom": 0, "magnetic_order": "none"}, "notes_on_the_results": {"notes": ["The isotopes' scattering is by Tamura's formula, with each atom's density of modes from our own sum over 11,111 wavevectors, in place of phono3py's widths.", "The four-phonon rates are our own sum of the golden rule. Beside the quartic constants, their amplitude has the cubic ones in second order, which cancel much of the quartic term where stiff bonds swing.", "Resonances, which the three-phonon rates already count, are subtracted from the four-phonon ones, and a rate that then falls below zero is set to zero.", "The direction of the lowest principal value lies 3° from c.", "The conductivity would be 9% higher without four-phonon scattering, and unchanged in the relaxation-time approximation.", "Our own correction for the longest sound waves, which phono3py's mesh samples poorly, gives 13% of the conductivity.", "The grains' walls are taken to scatter every phonon. The conductivity in grains includes 0.26 W/(m K) of tunnelling, which was calculated again with the walls' scattering added to the modes' widths. The values by axis within one grain include tunnelling.", "Tunnelling isn't calculated again for the mean values without four-phonon scattering and with one isotope of each element, but is held at 0.26 W/(m K).", "By the fitted force constants, the lowest optical mode at Γ is 41 cm⁻¹, with 81% of its kinetic energy on Rb (44% on Rb3 and 29% on Rb1) and 19% on O; and the lowest mode of the waves that double the cell, at q = (0, 0, 1/2), is 36 cm⁻¹, with 79% of its kinetic energy on Rb (31% on Rb3 and 25% on Rb2) and 15% on O. Under 40 cm⁻¹ the fit can be off by tens of cm⁻¹, and can hide a weak instability. A mode can be low because its atoms are heavy, so these shares needn't show which atom is held most loosely.", "At 300 K its phonons are strongly damped. Heat then also shifts their frequencies, which is left out, and can change the value by a third or more.", "A separate calculation of its harmonic spectrum, by frozen waves, found no imaginary mode at its own wavevectors."]}, "run_times": {"this_property": ["Drawing of randomly displaced supercells: 4 s on 4 vCPUs (AMD EPYC).", "r²SCAN single point, 74 runs: from 9 s (90 atoms, 2 k-points) to 39 s (150 atoms, 4 k-points) on 16 vCPUs, summing to 26 min.", "r²SCAN DFPT permittivity and Born charges with their ground state (30 atoms, 16 k-points, further k-points of its own for the field's response): 30 s on 16 vCPUs (AMD EPYC).", "phono3py and our own script, phonon Boltzmann transport with three-phonon scattering and randomly sampled four-phonon processes, after a fit of force constants to given forces (30 atoms, 175 three-phonon q-points): 15 min on 16 vCPUs (AMD EPYC).", "Together these used 11 vCPU-hours."]}}